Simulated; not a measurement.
{"formula": "Ba2Ag3BiSb4", "space_group": "P-4m2", "property": "Mössbauer parameters", "of": {"nucleus": "121Sb"}, "method": {"name": "r²SCAN+rVV10", "program": "dft", "known_error": "In our tests its isomer shifts missed 16 measured ones by 0.5 mm/s on average, and its quadrupole couplings missed 83 measured ones of various elements, three of them Sb's, by 10% in the median."}, "notes": ["The parameters are for atoms at rest. Velocities are for the γ ray of 37.13 keV. The coupling is eQVzz, for the ground level's tabulated quadrupole moment Q of −543 mb (Stone, IAEA, INDC(NDS)-0833, 2021). A site's number counts its element's sites in the structure's order.", "The isomer shift is against InSb, from the density at the nucleus by a straight line that is fitted to the measured shifts of 16 sites. In our tests that line put InSb itself at +0.47 mm/s, and not at zero. How well it ranks similar crystals hasn't been tested.", "Spin–orbit coupling is left out, which can move the gradients at and beside Bi and Sb. In our tests it moved some heavy elements' by next to nothing, and Bi's in Bi₂Se₃ by over half."], "structure": {"cell": {"a": 5.137, "c": 11.127}, "sites": [["Ba", "2g", 0, 0.5, 0.267], ["Ag", "1a", 0, 0, 0], ["Ag", "2g", 0, 0.5, 0.6117], ["Bi", "1b", 0.5, 0.5, 0], ["Sb", "1c", 0.5, 0.5, 0.5], ["Sb", "1d", 0, 0, 0.5], ["Sb", "2g", 0, 0.5, 0.8591]], "relaxed_in": "r²SCAN+rVV10", "starting_structure": "a calculated one from the Alexandria database"}, "values": {"sites": {"Sb1": {"isomer_shift_mm_per_s": -1.24, "quadrupole_coupling_mm_per_s": 11.76, "Vzz_1e21_V_per_m2": -26.8, "asymmetry": 0, "Vzz_axis": "along c"}, "Sb2": {"isomer_shift_mm_per_s": -1.14, "quadrupole_coupling_mm_per_s": 12.5, "Vzz_1e21_V_per_m2": -28.5, "asymmetry": 0, "Vzz_axis": "along c"}, "Sb3": {"isomer_shift_mm_per_s": -0.26, "quadrupole_coupling_mm_per_s": -6.07, "Vzz_1e21_V_per_m2": 13.8, "asymmetry": 0.64, "Vzz_axis": "at right angles to c"}}, "mean_isomer_shift_mm_per_s": -0.73}, "ground_state": {"method": "r²SCAN+rVV10", "program": "dft", "energy_above_hull_meV_per_atom": 94, "magnetic_order": "none"}, "notes_on_the_results": {"notes": ["By Löwdin's projections, Sb1's valence shell holds 1.71 s and 3.69 p electrons, of which the p orbital along the axis of Vzz holds 1.40 electrons, and the two across it 1.14 each on average; Sb2's valence shell holds 1.71 s and 3.70 p electrons, of which the p orbital along the axis of Vzz holds 1.42 electrons, and the two across it 1.14 each on average; Sb3's valence shell holds 1.68 s and 3.78 p electrons, of which the p orbital along the axis of Vzz holds 1.08 electrons, and the two across it 1.35 each on average. These counts move charge from anions to cations, so they compare only between sites with like neighbours, and to about 0.03 electron. In our tests such counts followed large changes of a gradient, but not always those of about 10%. In a few test crystals an s electron was worth about −19 mm/s of shift, and a p electron +1."]}, "run_times": {"this_property": ["r²SCAN+rVV10 single point with electric field gradients, 2 runs (10 atoms): 23 s (648 k-points) and 37 s (1,280 k-points) on 16 vCPUs (Intel Xeon).", "r²SCAN+rVV10 single point (10 atoms, 294 k-points): 70 s on 4 vCPUs (Intel Xeon).", "Together these used 21 vCPU-minutes."]}}